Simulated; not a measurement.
{"formula": "Na3PdRh3O8", "space_group": "R-3m", "property": "Bader charges", "method": {"name": "r²SCAN, with Bader's analysis of the density", "program": "our DFT code", "known_error": "In our tests on over 100 crystals, our DFT code's and VASP's mean charges of an element differed by 0.01 e in the median, and by about 0.3 e at most, in perchlorates, where our DFT code's match a calculation with all the electrons."}, "notes": ["Sites are numbered by element in the order of the structure's list, and are given only where an element's atoms differ by 0.05 e or more.", "A Bader charge is not an oxidation state: in a salt it's usually smaller, and in an alloy it also counts how the atoms share the space.", "Our own script averages the atoms' charges, and gives any maximum of the density on a bond between two like atoms of a non-metal or metalloid to those atoms."], "caution": "The crystal's structure or ground state is in some doubt; see the notes after the results.", "values": {"mean_charges_e": {"Na": 0.88, "Pd": 1.35, "Rh": 1.34, "O": -1.0}, "charges_of_unlike_sites_e": {"O1": -1.07, "O2": -0.98}, "mean_basin_volumes_Å3": {"Na": 7.8, "Pd": 11.4, "Rh": 12.4, "O": 12.4}}, "structure": {"cell": {"a": 6.157, "c": 15.718}, "sites": [["Na", "9d", 0.5, 0, 0.5], ["Pd", "3a", 0, 0, 0], ["Rh", "9e", 0.5, 0, 0], ["O", "6c", 0, 0, 0.2665], ["O", "18h", 0.1646, 0.8354, 0.0649]], "relaxed_in": "r²SCAN", "starting_structure": "a calculated one from the Alexandria database"}, "ground_state": {"method": "r²SCAN", "program": "our DFT code", "energy_above_hull_meV_per_atom": 14, "magnetic_order": "none"}, "notes_on_the_results": {"notes": ["The remaining notes are on the crystal's structure and ground state.", "In our tests on compounds of Rh, Ir, Pd, Pt or Au with oxygen or a halogen, so narrow a gap in r²SCAN was typically 45 to 65% narrower than HSE06's, which may itself be too wide."]}, "run_times": {"this_property": ["Our DFT code, r²SCAN single point with Bader charges (15 atoms, 6×6×6 k-mesh): 20 s on 4 vCPUs (Intel Xeon)."]}}